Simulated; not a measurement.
{"formula": "Ti3NbAl3", "space_group": "P6_3/m", "property": "electric field gradients and quadrupole couplings", "method": {"name": "r²SCAN", "program": "dft", "known_error": "In our tests on 74 crystals, 83 quadrupole couplings of various elements lay typically 10% from the measured ones, and within 25% four times in five, though small ones can be far off."}, "notes": ["The gradients are for atoms at rest. Vzz is the tensor's principal value of largest size. A coupling is the size of eQVzz/h, for the isotope's tabulated quadrupole moment Q (Stone, IAEA, INDC(NDS)-0833, 2021)."], "caution": "Some of these results are doubtful; see the notes after them.", "structure": {"cell": {"a": 7.599, "c": 4.571}, "sites": [["Ti", "6h", 0.0229, 0.2348, 0.25], ["Nb", "2c", "1/3", "2/3", 0.25], ["Al", "6h", 0.4684, 0.3824, 0.25]], "relaxed_in": "r²SCAN", "starting_structure": "a calculated one from the Alexandria database"}, "values": {"sites": {"Ti": {"Vzz_1e21_V_per_m2": -3.32, "asymmetry": 0.18, "isotope": "49Ti", "quadrupole_coupling_size_MHz": 19.8, "highest_NQR_line_MHz": 4.24}, "Nb": {"Vzz_1e21_V_per_m2": 5.39, "asymmetry": 0.0, "isotope": "93Nb", "quadrupole_coupling_size_MHz": 41.7, "highest_NQR_line_MHz": 6.95}, "Al": {"Vzz_1e21_V_per_m2": 1.15, "asymmetry": 0.57, "Vzz_axis": "at right angles to c", "isotope": "27Al", "quadrupole_coupling_size_MHz": 4.07, "highest_NQR_line_MHz": 1.16}}}, "ground_state": {"method": "r²SCAN", "program": "dft", "energy_above_hull_meV_per_atom": 71, "magnetic_order": "none"}, "notes_on_the_results": {"notes": ["By Löwdin's projections, Al's p orbital along the axis of Vzz holds 0.77 electrons, and the two across it 0.83 each on average. These counts move charge from anions to cations, so they compare only between sites with like neighbours, and to about 0.03 electron. In our tests an imbalance of under 0.2 electron followed the gradient poorly.", "At Ti and Nb, a coarser mesh of k-points may change the gradient by up to a quarter, or by 0.04 × 10²¹ V/m² where it is small."]}, "run_times": {"this_property": ["r²SCAN single point with electric field gradients, 2 runs (14 atoms): 5 s (539 k-points) and 10 s (1,050 k-points) on 16 vCPUs (AMD EPYC).", "r²SCAN single point (14 atoms, 539 k-points): 7 s on 16 vCPUs (AMD EPYC).", "Together these used 5.9 vCPU-minutes."]}}